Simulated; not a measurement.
{"formula": "NaAg2IrBr8", "space_group": "P-1", "property": "electric field gradients and quadrupole couplings", "method": {"name": "r²SCAN+rVV10", "program": "dft", "known_error": "These runs use the DFT code's usual PAW data, as the ground state did."}, "notes": ["The gradients are for atoms at rest. Vzz is the tensor's principal value of largest size. A coupling is the size of eQVzz/h, for the isotope's tabulated quadrupole moment Q (Stone, IAEA, INDC(NDS)-0833, 2021). A site's number counts its element's sites in the structure's order.", "Spin–orbit coupling is left out, which can move the gradients at and beside Ir. In our tests it moved some heavy elements' by next to nothing, and Bi's in Bi₂Se₃ by over half.", "The gradients are those of the magnetic state, whose order, uneven filling of the orbitals or slight distortion can give a site a gradient or an asymmetry that the structure's symmetry forbids. Where it makes a site's atoms differ, the largest is given. An NQR line leaves out the hyperfine field of that order, which would split it.", "The remaining notes are on the crystal's structure and ground state.", "Without a U, r²SCAN+rVV10 can turn an insulating oxide or halide with moments into a metal.", "r²SCAN+rVV10 can give a metal moments that are too large, or that the real one lacks, and can choose the wrong order."], "caution": "Some of these results are doubtful; see the notes after them.", "structure": {"cell": {"a": 6.256, "b": 6.681, "c": 8.114, "alpha": 92.1, "beta": 93.7, "gamma": 108.46}, "sites": [["Na", "1a", 0, 0, 0], ["Ag", "2i", 0.0017, 0.5131, 0.2426], ["Ir", "1b", 0, 0, 0.5], ["Br", "2i", 0.2337, 0.2367, 0.3052], ["Br", "2i", 0.2426, 0.7709, 0.4875], ["Br", "2i", 0.252, 0.2249, 0.7342], ["Br", "2i", 0.2773, 0.7248, 0.9855]], "relaxed_in": "r²SCAN+rVV10", "starting_structure": "a calculated one from the Alexandria database"}, "values": {"sites": {"Na": {"Vzz_1e21_V_per_m2": 0.53, "asymmetry": 0.59, "isotope": "23Na", "quadrupole_coupling_size_MHz": 1.34, "highest_NQR_line_MHz": 0.709}, "Ag": {"Vzz_1e21_V_per_m2": -4.32, "asymmetry": 0.75}, "Ir": {"Vzz_1e21_V_per_m2": -10.4, "asymmetry": 0.31, "Vzz_axis": "towards a neighbouring Br", "isotope": "191Ir", "quadrupole_coupling_size_MHz": 205, "highest_NQR_line_MHz": 104}, "Br1": {"Vzz_1e21_V_per_m2": 33.2, "asymmetry": 1.0, "isotope": "79Br", "quadrupole_coupling_size_MHz": 248, "highest_NQR_line_MHz": 143}, "Br2": {"Vzz_1e21_V_per_m2": -32.5, "asymmetry": 0.75, "isotope": "79Br", "quadrupole_coupling_size_MHz": 242, "highest_NQR_line_MHz": 132}, "Br3": {"Vzz_1e21_V_per_m2": 32.9, "asymmetry": 0.95, "isotope": "79Br", "quadrupole_coupling_size_MHz": 246, "highest_NQR_line_MHz": 140}, "Br4": {"Vzz_1e21_V_per_m2": 29.8, "asymmetry": 0.33, "isotope": "79Br", "quadrupole_coupling_size_MHz": 223, "highest_NQR_line_MHz": 113}}}, "ground_state": {"method": "r²SCAN+rVV10", "program": "dft", "energy_above_hull_meV_per_atom": 13, "magnetic_order": "antiferromagnetic"}, "notes_on_the_results": {"notes": ["By Löwdin's projections in the DFT code, Ir's d orbitals hold 7.74 electrons, and dxy + dx²−y² − (dxz + dyz)/2 − dz² is −0.15, with z along the axis of Vzz. These counts move charge from anions to cations, so they compare only between sites with like neighbours, and to about 0.03 electron. A positive imbalance makes Vzz more positive, but uneven p orbitals, which aren't counted, often outweigh it.", "The gradient at Ir is less sure than the known error says.", "At Na, Ag, Br1, Br2, Br3 and Br4, a coarser mesh of k-points may change the gradient by up to a quarter, or by 0.04 × 10²¹ V/m² where it is small.", "Where the asymmetry is near 1, Vzz's sign and axis say little.", "The remaining notes are on the crystal's structure and ground state.", "Spin–orbit coupling takes the ground state's density of states at the Fermi level from 0.23 to 0.36 per eV per atom."]}, "run_times": {"this_property": ["r²SCAN+rVV10 single point with electric field gradients (24 atoms, 320 k-points, spin-polarised): 13 min on 16 vCPUs (Intel Xeon).", "r²SCAN+rVV10 single point with electric field gradients on a coarser k-mesh as a check (24 atoms, 144 k-points, spin-polarised): 6.7 min on 16 vCPUs (Intel Xeon).", "r²SCAN+rVV10 single point (24 atoms, 144 k-points, spin-polarised): 2.5 min on 16 vCPUs (Intel Xeon).", "Together these used 6.0 vCPU-hours."]}}